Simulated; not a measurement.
{"formula": "BiSbTe3", "space_group": "R3m", "property": "a calculation that gave no result", "of": {"calculation": "the electrons' response", "settings": {"functional": "hse06"}}, "method": {"name": "the electrons' response in HSE06, for the crystal as relaxed in r²SCAN+rVV10", "program": "dft"}, "notes": ["The remaining notes are on the crystal's structure and ground state.", "Without spin–orbit coupling, the gap in r²SCAN+rVV10 of a compound of Pb, Bi or Po can be far wider than the real one, as it is in PbTe and Bi₂Te₃.", "With spin–orbit coupling a gap in r²SCAN+rVV10 is usually too narrow, so it needn't be nearer the real one than the gap without."], "structure": {"cell": {"a": 4.338, "c": 31.257}, "sites": [["Bi", "3a", 0, 0, 0], ["Sb", "3a", 0, 0, 0.2046], ["Te", "3a", 0, 0, 0.3893], ["Te", "3a", 0, 0, 0.6006], ["Te", "3a", 0, 0, 0.8181]], "relaxed_in": "r²SCAN+rVV10", "starting_structure": "a calculated one from the Materials Project"}, "ground_state": {"method": "r²SCAN+rVV10", "program": "dft", "energy_above_hull_meV_per_atom": 2, "magnetic_order": "none"}, "notes_on_the_results": {"notes": ["It was stopped before it finished."]}, "run_times": {"this_calculation": ["HSE06 single point (5 atoms, 50 k-points): 20 s on 16 vCPUs (AMD EPYC).", "HSE06 DFPT permittivity and Born charges with their ground state (5 atoms, 50 k-points): 3.9 min on 16 vCPUs (AMD EPYC).", "HSE06 DFPT permittivity and Born charges with their ground state, unfinished (5 atoms, 256 k-points): 5.0 h on 16 vCPUs (AMD EPYC).", "Together these used 81 vCPU-hours."]}}